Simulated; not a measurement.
{"series": "The ions of V(NH2)ₙ, in the gas", "what_changes": "the number of NH2 ligands, n", "about": "These values are gathered from the members' own records, and the series may have further members that aren't given here. A pair of members is compared in the methods that have both. The methods disagree on it if two put it in opposite orders, each by more than any stated margin, and it's otherwise too close to tell if one is within that margin. Signs are counted likewise. A percentage is null where the mean size is within the margin. Agreement between methods doesn't show that they're right.", "quantities": [{"quantity": "the vertical ionisation energy, in eV", "methods_and_checks": ["Single points in PySCF, in a triple-zeta basis with diffuse functions (quadruple zeta for CCSD(T)), on ωB97X-D3(BJ) structures, with a shared spin–orbit shift and, unless the value is vertical, zero-point energy. A member may never have been made. The check that follows covers only the members that are marked as within it. On 24 measured vertical ionisation energies of transition metals' compounds (d⁰ and d¹⁰ halides and oxides, metallocenes and two carbonyls), ωB97M-V is off by a mean of 0.22 eV (2.3%), which passes the limit of 5% that was set beforehand, as do its trends."], "members": [{"member": "V(NH2)", "ωB97M-V": 6.51, "PBE0-D3(BJ)": 6.65, "r²SCAN-D4": 6.71, "B2GP-PLYP-D3(BJ)": 6.49, "CCSD(T)": 6.57}, {"member": "V(NH2)2", "note": "In the reference determinant of B2GP-PLYP-D3(BJ), V(NH2)2⁺ at the neutral's structure is a mixture of spins (⟨S²⟩ is 2.21, against 2.00 for a pure triplet), which makes B2GP-PLYP-D3(BJ) less sure.", "ωB97M-V": 7.23, "PBE0-D3(BJ)": 7.2, "r²SCAN-D4": 7.19, "B2GP-PLYP-D3(BJ)": 7.2, "CCSD(T)": 7.27}, {"member": "V(NH2)3", "note": "In the reference determinant of CCSD(T), V(NH2)3⁺ at the neutral's structure is a mixture of spins (⟨S²⟩ is 1.21, against 0.75 for a pure doublet), which makes CCSD(T) and B2GP-PLYP-D3(BJ) less sure.", "ωB97M-V": 7.64, "PBE0-D3(BJ)": 7.51, "r²SCAN-D4": 7.25, "B2GP-PLYP-D3(BJ)": 7.52, "CCSD(T)": 7.57}, {"member": "V(NH2)4", "note": "ωB97M-V is 0.44 eV from CCSD(T) for this value, so the main value is unsure. CCSD(T) is unsure, since its triples move it by 0.77 eV for this value.", "ωB97M-V": 7.75, "PBE0-D3(BJ)": 7.6, "r²SCAN-D4": 7.17, "B2GP-PLYP-D3(BJ)": 6.98, "CCSD(T)": 7.31}], "agreement": {"margin": 0.05, "all methods": {"on_each_member's_sign": {"agree": 4, "disagree": 0}, "on_each_pair's_order": {"agree": 4, "disagree": 2}}, "PBE0-D3(BJ) against ωB97M-V": {"on_each_member's_sign": {"agree": 4, "disagree": 0}, "on_each_pair's_order": {"agree": 6, "disagree": 0}, "mean_difference": -0.0425, "mean_absolute_difference_as_percent_of_the_mean_size": 1.5, "mean_absolute_difference_in_changes_between_members_as_percent_of_their_mean_size": 23.5}, "r²SCAN-D4 against ωB97M-V": {"on_each_member's_sign": {"agree": 4, "disagree": 0}, "on_each_pair's_order": {"agree": 4, "disagree": 1, "too_close_to_tell": 1}, "mean_difference": -0.202, "mean_absolute_difference_as_percent_of_the_mean_size": 4.2, "mean_absolute_difference_in_changes_between_members_as_percent_of_their_mean_size": 65.1}, "B2GP-PLYP-D3(BJ) against ωB97M-V": {"on_each_member's_sign": {"agree": 4, "disagree": 0}, "on_each_pair's_order": {"agree": 4, "disagree": 2}, "mean_difference": -0.235, "mean_absolute_difference_as_percent_of_the_mean_size": 3.2, "mean_absolute_difference_in_changes_between_members_as_percent_of_their_mean_size": 56.7}, "CCSD(T) against ωB97M-V": {"on_each_member's_sign": {"agree": 4, "disagree": 0}, "on_each_pair's_order": {"agree": 4, "disagree": 1, "too_close_to_tell": 1}, "mean_difference": -0.103, "mean_absolute_difference_as_percent_of_the_mean_size": 2.1, "mean_absolute_difference_in_changes_between_members_as_percent_of_their_mean_size": 39.0}}}, {"quantity": "the adiabatic ionisation energy, in eV", "methods_and_checks": ["Single points in PySCF, in a triple-zeta basis with diffuse functions (quadruple zeta for CCSD(T)), on ωB97X-D3(BJ) structures, with a shared spin–orbit shift and, unless the value is vertical, zero-point energy. A member may never have been made. Each ion has the lowest form that any start reached. Other isomers weren't searched for, and may lie lower. The check that follows covers only the members that are marked as within it. On 23 measured adiabatic ionisation energies of transition metals' compounds (small oxides, carbonyls, Cp compounds and three monofluorides), ωB97M-V is off by a mean of 0.22 eV (2.9%), which passes the limit of 5% that was set beforehand, as do its trends."], "members": [{"member": "V(NH2)", "ωB97M-V": 6.48, "PBE0-D3(BJ)": 6.63, "r²SCAN-D4": 6.69, "B2GP-PLYP-D3(BJ)": 6.47, "CCSD(T)": 6.56}, {"member": "V(NH2)2", "ωB97M-V": 6.96, "PBE0-D3(BJ)": 6.9, "r²SCAN-D4": 6.73, "B2GP-PLYP-D3(BJ)": 6.88, "CCSD(T)": 6.89}, {"member": "V(NH2)3", "ωB97M-V": 7.03, "PBE0-D3(BJ)": 6.9, "r²SCAN-D4": 6.61, "B2GP-PLYP-D3(BJ)": 6.7, "CCSD(T)": 6.79}, {"member": "V(NH2)4", "note": "ωB97M-V is 0.41 eV from CCSD(T) for this value, so the main value is unsure. CCSD(T) is unsure, since its triples move it by 0.76 eV for this value.", "ωB97M-V": 7.05, "PBE0-D3(BJ)": 6.89, "r²SCAN-D4": 6.52, "B2GP-PLYP-D3(BJ)": 6.36, "CCSD(T)": 6.64}], "agreement": {"margin": 0.05, "all methods": {"on_each_member's_sign": {"agree": 4, "disagree": 0}, "on_each_pair's_order": {"agree": 0, "disagree": 4, "too_close_to_tell": 2}}, "PBE0-D3(BJ) against ωB97M-V": {"on_each_member's_sign": {"agree": 4, "disagree": 0}, "on_each_pair's_order": {"agree": 3, "disagree": 0, "too_close_to_tell": 3}, "mean_difference": -0.05, "mean_absolute_difference_as_percent_of_the_mean_size": 1.8, "mean_absolute_difference_in_changes_between_members_as_percent_of_their_mean_size": 56.2}, "r²SCAN-D4 against ωB97M-V": {"on_each_member's_sign": {"agree": 4, "disagree": 0}, "on_each_pair's_order": {"agree": 0, "disagree": 4, "too_close_to_tell": 2}, "mean_difference": -0.242, "mean_absolute_difference_as_percent_of_the_mean_size": 5.1, "mean_absolute_difference_in_changes_between_members_as_percent_of_their_mean_size": 135.4}, "B2GP-PLYP-D3(BJ) against ωB97M-V": {"on_each_member's_sign": {"agree": 4, "disagree": 0}, "on_each_pair's_order": {"agree": 2, "disagree": 3, "too_close_to_tell": 1}, "mean_difference": -0.278, "mean_absolute_difference_as_percent_of_the_mean_size": 4.0, "mean_absolute_difference_in_changes_between_members_as_percent_of_their_mean_size": 128.7}, "CCSD(T) against ωB97M-V": {"on_each_member's_sign": {"agree": 4, "disagree": 0}, "on_each_pair's_order": {"agree": 3, "disagree": 2, "too_close_to_tell": 1}, "mean_difference": -0.16, "mean_absolute_difference_as_percent_of_the_mean_size": 2.9, "mean_absolute_difference_in_changes_between_members_as_percent_of_their_mean_size": 92.1}}}, {"quantity": "the adiabatic electron affinity, in eV", "methods_and_checks": ["Single points in PySCF, in a triple-zeta basis with diffuse functions (quadruple zeta for CCSD(T)), on ωB97X-D3(BJ) structures, with a shared spin–orbit shift and, unless the value is vertical, zero-point energy. A member may never have been made. Each ion has the lowest form that any start reached. Other isomers weren't searched for, and may lie lower. The check that follows covers only the members that are marked as within it. On 36 measured adiabatic electron affinities of transition metals' compounds (mostly oxides and carbonyls, with only two halides), ωB97M-V is off by a mean of 0.20 eV (9.8%), which passes the limit of 12% that was set beforehand, as do its trends."], "members": [{"member": "V(NH2)", "ωB97M-V": 0.61, "PBE0-D3(BJ)": 0.44, "r²SCAN-D4": 0.38, "B2GP-PLYP-D3(BJ)": 0.58, "CCSD(T)": 0.74}, {"member": "V(NH2)2", "note": "The methods disagree on the spin of V(NH2)2⁻: the triplet is lower in ωB97M-V, by up to 0.06 eV. The relaxed V(NH2)2⁻ is taken as the quintet in every method. In ωB97M-V the relaxed V(NH2)2⁻ is 0.05 eV higher than at the neutral's structure, so it isn't that method's lowest form.", "ωB97M-V": 0.23, "PBE0-D3(BJ)": 0.34, "r²SCAN-D4": 0.29, "B2GP-PLYP-D3(BJ)": 0.24, "CCSD(T)": 0.3}, {"member": "V(NH2)3", "ωB97M-V": 0.51, "PBE0-D3(BJ)": 0.44, "r²SCAN-D4": 0.3, "B2GP-PLYP-D3(BJ)": 0.47, "CCSD(T)": 0.48}, {"member": "V(NH2)4", "ωB97M-V": 0.75, "PBE0-D3(BJ)": 0.48, "r²SCAN-D4": 0.2, "B2GP-PLYP-D3(BJ)": 0.42, "CCSD(T)": 0.5}], "agreement": {"margin": 0.05, "all methods": {"on_each_member's_sign": {"agree": 4, "disagree": 0}, "on_each_pair's_order": {"agree": 1, "disagree": 3, "too_close_to_tell": 2}}, "PBE0-D3(BJ) against ωB97M-V": {"on_each_member's_sign": {"agree": 4, "disagree": 0}, "on_each_pair's_order": {"agree": 3, "disagree": 0, "too_close_to_tell": 3}, "mean_difference": -0.1, "mean_absolute_difference_as_percent_of_the_mean_size": 29.5, "mean_absolute_difference_in_changes_between_members_as_percent_of_their_mean_size": 74.7}, "r²SCAN-D4 against ωB97M-V": {"on_each_member's_sign": {"agree": 4, "disagree": 0}, "on_each_pair's_order": {"agree": 2, "disagree": 3, "too_close_to_tell": 1}, "mean_difference": -0.233, "mean_absolute_difference_as_percent_of_the_mean_size": 50.0, "mean_absolute_difference_in_changes_between_members_as_percent_of_their_mean_size": 111.4}, "B2GP-PLYP-D3(BJ) against ωB97M-V": {"on_each_member's_sign": {"agree": 4, "disagree": 0}, "on_each_pair's_order": {"agree": 4, "disagree": 1, "too_close_to_tell": 1}, "mean_difference": -0.0975, "mean_absolute_difference_as_percent_of_the_mean_size": 19.5, "mean_absolute_difference_in_changes_between_members_as_percent_of_their_mean_size": 62.0}, "CCSD(T) against ωB97M-V": {"on_each_member's_sign": {"agree": 4, "disagree": 0}, "on_each_pair's_order": {"agree": 4, "disagree": 1, "too_close_to_tell": 1}, "mean_difference": -0.02, "mean_absolute_difference_as_percent_of_the_mean_size": 22.9, "mean_absolute_difference_in_changes_between_members_as_percent_of_their_mean_size": 74.7}}}, {"quantity": "the peak of the total cross section for ionisation by electrons, in Å²", "methods_and_checks": ["The binary-encounter-Bethe (BEB) model, on PySCF's Hartree–Fock orbitals with its threshold moved to DFT's ionisation energy, or on G₀W₀'s levels from ωB97X-D3(BJ). Both have core potentials beyond Ne. On 1 measured peak cross section of a transition metal's compound, BEB on Hartree–Fock's levels is off by 0.30 Å² (2.0%), but that is too few to judge."], "members": [{"member": "V(NH2)", "BEB on Hartree–Fock's levels": 7.05, "BEB on G₀W₀'s levels": 8.43}, {"member": "V(NH2)2", "BEB on Hartree–Fock's levels": 9.33, "BEB on G₀W₀'s levels": 10.8}, {"member": "V(NH2)3", "BEB on Hartree–Fock's levels": 11.6, "BEB on G₀W₀'s levels": 13.5}, {"member": "V(NH2)4", "BEB on Hartree–Fock's levels": 14.0, "BEB on G₀W₀'s levels": 16.5}], "agreement": {"BEB on G₀W₀'s levels against BEB on Hartree–Fock's levels": {"on_each_member's_sign": {"agree": 4, "disagree": 0}, "on_each_pair's_order": {"agree": 6, "disagree": 0}, "mean_difference": 1.81, "mean_absolute_difference_as_percent_of_the_mean_size": 17.3, "mean_absolute_difference_in_changes_between_members_as_percent_of_their_mean_size": 16.4}}}, {"quantity": "the mean static electronic polarisability, in Å³", "methods_and_checks": ["ωB97M-V without its VV10 term, in PySCF, with all electrons in x2c-TZVPPall and diffuse functions. The polarisability is the electronic part alone, from the dipole in small static fields. The check that follows covers only the members that are marked as within it. On 16 measured polarisabilities (of hydrides, halides, three metallocenes and OsO4), ωB97M-V is off by a mean of 0.31 Å³ (3.6%), which passes the limit of 6% that was set beforehand, as do its trends."], "members": [{"member": "V(NH2)", "ωB97M-V": 13.6}, {"member": "V(NH2)2", "ωB97M-V": 9.49}, {"member": "V(NH2)3", "ωB97M-V": 10.1}, {"member": "V(NH2)4", "ωB97M-V": 11.8}]}]}